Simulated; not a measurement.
{"formula": "YGaCl4", "space_group": "C2/c", "property": "band gap", "method": {"name": "HSE06, without phonons or spin–orbit coupling, but for the values that name the coupling", "program": "dft"}, "notes": ["Coordinates of k are in the reciprocal axes of the conventional cell."], "structure": {"cell": {"a": 15.795, "b": 6.425, "c": 7.034, "beta": 106.92}, "sites": [["Y", "4c", 0.25, 0.25, 0], ["Ga", "4e", 0, 0.2278, 0.25], ["Cl", "8f", 0.0944, 0.0924, 0.9613], ["Cl", "8f", 0.1893, 0.4144, 0.6394]], "relaxed_in": "r²SCAN+rVV10", "starting_structure": "a calculated one from the Alexandria database"}, "values": {"band_gap_eV": 4.38, "gap_type": "indirect", "valence_top_at": "Γ", "conduction_bottom_at": "zone-boundary point k = (0.5, 0.5, −0.5)", "least_direct_gap_eV": 4.57, "least_direct_gap_at": "zone-boundary point k = (1, 0, 0)", "band_gap_with_spin_orbit_eV": 4.37}, "ground_state": {"method": "r²SCAN+rVV10", "program": "dft", "energy_above_hull_meV_per_atom": 80, "band_gap_eV": 3.74, "magnetic_order": "none"}, "notes_on_the_results": {"notes": ["The gap with spin–orbit coupling is HSE06's, less the 0.01 eV that the coupling takes from the gap in r²SCAN on this structure."], "on_the_method": {"known_error": "In our tests on ten ionic halides to which it gave 4 to 6 eV, HSE06 was 1.1 to 2.6 eV narrower than the measured band gap."}}, "run_times": {"this_property": ["HSE06 single point with band energies (12 atoms, 16 k-points, bands at 4 k-points): 18 s on 16 vCPUs (Intel Xeon).", "r²SCAN single point, 2 runs (12 atoms): 8 s (36 k-points) and 21 s (120 k-points) on 4 vCPUs (Intel Xeon).", "r²SCAN single point with band energies, 2 runs (12 atoms, 36 k-points): 9 s (bands at 47 k-points) and 10 s (bands at 85 k-points) on 16 vCPUs (Intel Xeon).", "r²SCAN+SOC single point with band energies (12 atoms, 36 k-points, with a search for the band edges over many further k-points): 23 s on 16 vCPUs (Intel Xeon).", "Together these used 18 vCPU-minutes.", "Of these, the runs added for a study of the band edges with spin–orbit coupling (methods run: r²SCAN, r²SCAN+SOC) used 13 vCPU-minutes.", "A calculation may also rest on runs that weren't added for it."]}}